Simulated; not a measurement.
{"formula": "MgCd2Se2S", "space_group": "Cmc2_1", "property": "Seebeck coefficient against doping and temperature", "of": {"carriers": "holes"}, "method": {"name": "Boltzmann equation at a constant relaxation time, on r²SCAN's bands with spin–orbit coupling and without rVV10", "program": "The DFT code and BoltzTraP2 26.3.1", "known_error": "In our only tests with gaps over 1 eV in r²SCAN, on three oxides and TiCoSb, whose gaps reach 2.2 eV, it fell short of all 14 measured coefficients, typically by a third."}, "notes": ["BoltzTraP2 interpolated the bands from 103 k-points that symmetry leaves distinct, and misses further points near the edges by about 1 meV.", "Each mass is that of one parabolic band with as many holes and the same conductivity or Seebeck coefficient.", "The values without an axis are for grains of all orientations side by side.", "While one sign of carrier conducts, the coefficient depends on how the relaxation time changes with energy, and not on its length. The second set of values has scattering in proportion to the density of states, which in doped crystals missed measurements by more, nearly always falling short, and sometimes had the wrong sign.", "Doping only moves the Fermi level in the static crystal's bands, which is crude at 10²¹ per cm³. Phonon drag and polarons are left out, and whether the crystal can be so doped or so heated isn't calculated.", "The remaining notes are on the crystal's structure and ground state.", "The gap in r²SCAN+rVV10 is typically 20 to 30% too narrow, by our tests."], "caution": "Some of these results are doubtful; see the notes after them.", "values": {"net_doping_per_cm3": [1e+18, 1e+19, 1e+20, 1e+21], "seebeck_coefficient_microvolt_per_K": {"300 K": [551, 356, 181, 57], "600 K": [660, 462, 270, 112], "900 K": [723, 525, 330, 156]}, "seebeck_coefficient_with_scattering_by_density_of_states_microvolt_per_K": {"300 K": [448, 259, 115, 12], "600 K": [575, 379, 194, 45], "900 K": [640, 443, 249, 83]}, "seebeck_coefficient_by_axis_microvolt_per_K": {"a": {"300 K": [526, 333, 166, 45], "600 K": [639, 442, 251, 91], "900 K": [700, 502, 307, 134]}, "b": {"300 K": [558, 363, 184, 58], "600 K": [661, 464, 270, 106], "900 K": [718, 519, 323, 144]}, "c": {"300 K": [578, 382, 193, 66], "600 K": [680, 482, 288, 133], "900 K": [748, 550, 354, 180]}}, "conductivity_over_relaxation_time_1e18_per_ohm_m_s": {"300 K": [0.021, 0.21, 2.0, 16], "600 K": [0.018, 0.18, 1.8, 15], "900 K": [0.016, 0.16, 1.5, 13]}, "conductivity_over_relaxation_time_by_axis_1e18_per_ohm_m_s": {"a": {"300 K": [0.025, 0.24, 2.1, 14], "600 K": [0.018, 0.18, 1.7, 12], "900 K": [0.014, 0.14, 1.3, 10]}, "b": {"300 K": [0.021, 0.21, 2.0, 17], "600 K": [0.019, 0.19, 1.8, 15], "900 K": [0.016, 0.16, 1.6, 13]}, "c": {"300 K": [0.017, 0.17, 1.8, 17], "600 K": [0.018, 0.18, 1.8, 17], "900 K": [0.017, 0.17, 1.7, 16]}}, "fermi_level_below_the_valence_band_top_eV": {"300 K": [-0.09, -0.03, 0.04, 0.19], "600 K": [-0.26, -0.14, -0.01, 0.17], "900 K": [-0.45, -0.27, -0.09, 0.14]}, "conductivity_mass_in_electron_masses": {"300 K": [1.3, 1.4, 1.4, 1.7], "600 K": [1.6, 1.6, 1.6, 1.9], "900 K": [1.8, 1.8, 1.8, 2.1]}, "seebeck_mass_in_electron_masses": {"300 K": [1.6, 1.6, 1.7, 1.9], "600 K": [1.8, 1.8, 1.9, 2.1], "900 K": [2.0, 2.0, 2.0, 2.1]}, "highest_power_factor_over_relaxation_time_1e10_W_per_m_K2_s": {"300 K": 7.0, "600 K": 19, "900 K": 32}, "doping_at_that_power_factor_per_cm3": {"300 K": 2e+20, "600 K": 6e+20, "900 K": 1e+21}, "seebeck_coefficient_at_that_power_factor_microvolt_per_K": {"300 K": 130, "600 K": 137, "900 K": 156}, "gap_of_these_bands_eV": 1.94}, "structure": {"cell": {"a": 12.679, "b": 7.286, "c": 6.844}, "sites": [["Mg", "4a", 0, 0.153, 0], ["Cd", "8b", 0.1608, 0.3266, 0.4818], ["Se", "8b", 0.1607, 0.327, 0.869], ["S", "4a", 0, 0.1538, 0.3571]], "relaxed_in": "r²SCAN+rVV10", "starting_structure": "a calculated one from the Alexandria database"}, "ground_state": {"method": "r²SCAN+rVV10", "program": "dft", "energy_above_hull_meV_per_atom": 42, "magnetic_order": "none"}, "notes_on_the_results": {"notes": ["The bands have a gap of 1.94 eV, against a gap of 2.02 eV without spin–orbit coupling.", "Within 0.3 eV of their top, the valence bands have maxima at Γ (one valley) and at Γ (one valley, 0.04 eV lower).", "The highest power factor is sought among the dopings of 10¹⁷ to 10²¹ per cm³ that give the coefficient the carriers' own sign, and leave the Fermi level within 0.5 eV of the gap. At 900 K it is still rising at one of those limits."]}, "run_times": {"this_property": ["r²SCAN single point, 2 runs (12 atoms): 14 s (36 k-points) and 30 s (120 k-points) on 4 vCPUs (AMD EPYC).", "r²SCAN single point with band energies, 2 runs (12 atoms, 36 k-points): 13 s (bands at 4 k-points) and 38 s (bands at 55 k-points) on 4 vCPUs (AMD EPYC).", "r²SCAN+SOC single point with band energies, 4 runs (12 atoms, 36 k-points): from 16 s (bands at 4 k-points) to 35 s (bands at 58 k-points) on 16 vCPUs (AMD EPYC), summing to 1.7 min.", "BoltzTraP2, band interpolation and Boltzmann transport (12 atoms, 16 bands, 103 irreducible k-points): 8 s on 4 vCPUs (AMD EPYC).", "BoltzTraP2, band interpolation and search for valleys (12 atoms, 16 bands, 103 irreducible k-points): 7 s on 4 vCPUs (AMD EPYC).", "Together these used 35 vCPU-minutes."]}}